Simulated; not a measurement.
{"formula": "CaAg5Al7", "space_group": "Imm2", "property": "optical response and colour of a metal", "method": {"name": "r²SCAN", "program": "dft", "known_error": "In our tests on 21 metals, its reflectance near 633 nm missed the measured one by 4 percentage points in the median, but by 19 to 28 in copper, TiN and AuAl₂, and in an earlier test by 38 in VN."}, "notes": ["The spectrum is that of independent particles, without local fields or spin–orbit coupling. The free electrons' damping isn't calculated, but taken as 0.1 eV. The transitions between bands are smeared by 0.1 eV, and their lifetimes, which would smooth peaks and dips, are left out.", "A reflectance is a flat surface's at normal incidence, and the colour is that of its mirror reflection in daylight. They and ε are means over polarisations. The film is free-standing and has that mean ε, and the sunlight is AM1.5G. The sphere is far smaller than the wavelength, and a value for a range is a mean over photon energy.", "r²SCAN puts the filled d bands of Ag too high, so any transitions from them begin too low, in a true metal by some tenths of an eV.", "The lowest plasmon is taken as the first energy at which ε₁ rises through zero with an ε₂ under 2, or under 5 if that zero is sharp. The strongest peak of energy loss can lie far higher. Over 8 eV ε₁ often grazes zero, so the plasmon can be many eV wide, and another zero could have counted. Its energy hasn't been tested against measurement."], "structure": {"cell": {"a": 5.495, "b": 9.216, "c": 9.086}, "sites": [["Ca", "2a", 0, 0, 0], ["Ag", "2b", 0, 0.5, 0.2945], ["Ag", "8e", 0.2488, 0.2578, 0.7462], ["Al", "2a", 0, 0, 0.3555], ["Al", "2a", 0, 0, 0.6472], ["Al", "2b", 0, 0.5, 0.7289], ["Al", "4d", 0, 0.2787, 0.4954], ["Al", "4d", 0, 0.355, 0.0062]], "relaxed_in": "r²SCAN", "starting_structure": "a calculated one from the Alexandria database"}, "values": {"unscreened_plasma_energy_of_free_electrons_eV": 4.83, "least_unscreened_plasma_energy_over_polarisations_eV": 4.55, "polarisation_of_plasmon_and_onset": "along a", "lowest_plasmon_eV": 12.61, "interband_onset_eV": null, "reflectance_percent": {"450 nm": 68, "550 nm": 66, "633 nm": 66, "650 nm": 66}, "permittivity_at_633_nm": {"ε1": -8.6, "ε2": 33}, "interband_ε2": {"0.5 eV": 70, "0.75 eV": 52, "1 eV": 46, "1.25 eV": 37, "1.5 eV": 36, "2 eV": 32, "3 eV": 16, "5 eV": 3.6}, "plasmonic_quality_−ε1/ε2_at_633_nm": 0.26, "colour_CIELAB": {"L*": 85, "a*": 1, "b*": -1, "C*": 2}, "sunlight_absorbed_by_an_opaque_piece_percent": 32, "daylight_through_a_10_nm_film_percent": 14, "width_of_hyperbolic_range_eV": 0.0, "absorption_of_a_small_sphere_in_water_um2_per_um3": {"400 to 700 nm": 9.8, "700 to 1350 nm": 3.7}, "mean_interband_ε2_from_800_to_2500_nm": 46}, "ground_state": {"method": "r²SCAN", "program": "dft", "energy_above_hull_meV_per_atom": 13, "magnetic_order": "none"}, "notes_on_the_results": {"notes": ["The free electrons' plasma energy is 4.83 eV (5.2 along a, 4.7 along b and 4.6 along c). The plasmon is given for light polarised along a, where the crystal conducts best. That polarisation's ε₁ first rises through zero at 1.32 eV, but with an ε₂ of 37 that is too damped to count as a plasmon. The lowest zero that is sharp, or has little loss, is the plasmon at 12.61 eV.", "For light polarised along a, the ε₂ of the transitions between bands is already over 1 at 0.3 eV, the lowest energy that is looked at, so no onset is given. A clear window, in which it stays under 1 just above the plasmon, is looked for only where the plasmon lies under 5 eV.", "At 633 nm, depending on the polarisation, it reflects 71% along a, 63% along b and 66% along c, a contrast of 8 points.", "The absorption of a small sphere of it in water has no strong, clear peak between 0.5 and 5 eV, but rises to 132 μm² per μm³ by 5 eV. The sphere's plasmon needs ε₁ near −3.5 and a small ε₂.", "From 1.32 eV to 1.71 eV, ε₁ is negative for one polarisation and positive for another. But to count as hyperbolic it has to be larger in size than ε₂ in both, and no such range is 0.05 eV wide. Within that stretch it comes nearest at 1.46 eV, where ε is 3.8 + 41i along a, −6.3 + 31i along b and −3.2 + 37i along c."]}, "run_times": {"this_property": ["r²SCAN single point with independent-particle optics (13 atoms, 256 k-points, 73 empty bands, k·p interpolation between the k-points): 52 min on 4 vCPUs (AMD EPYC)."]}}